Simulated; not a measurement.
{"formula": "CeHSe", "space_group": "P6_3/mmc", "property": "orbital make-up of the electronic states", "method": {"name": "r²SCAN, with Löwdin's projections of the states", "program": "our DFT code", "known_error": "In our tests on 61 crystals, our DFT code and VASP agreed within 0.05 eV on a centre and 1 point on a share nine times in ten, but another choice of orbitals often changes a share by 10 to 60% of itself, and typically moves a centre by 0.1 eV, or by 0.3 for an early metal's d and 0.7 for a metal's p."}, "notes": ["Our DFT code projects the states on free atoms' orbitals, made orthogonal by Löwdin's method, and our own script averages over energy, so counts and shares are approximate.", "A shell's centre is the mean energy of the middle 80% of its filled states, over all its element's atoms, and its marks are the means around their 10% and 90% points. Its count includes its share of the bonds, so a formally empty shell has one too.", "Energies are from the valence-band top, and states are counted down to −12 eV, or −17 for Ce 5d and Se 4p. A shell may have gaps between its marks, so its centre is a mean and needn't be a level. Weight in a distant band can pull a mark far out, and the centre too.", "The shares of the highest filled and the lowest empty state are means over any states that are degenerate with them. Those within 0.3 eV can differ, since a flatter band nearby can outweigh that state.", "The rest of the states lies in shells that aren't named, such as most elements' outer s, or in no orbital, as between the atoms. Most metals' empty p shells aren't projected on, so their neighbours' counts and shares take in part of that weight.", "The d shell of Ce is wide enough to take in part of the neighbours' states, so its weight in the filled states can be too high.", "These states are calculated without spin–orbit coupling, which would split Ce 4f and Se 4p.", "The remaining notes are on the crystal's structure and ground state.", "r²SCAN leaves the 4f electron of trivalent Ce at the Fermi level, which can make an insulator a metal. A partly filled 4f shell has several states in r²SCAN, and a calculation can end in one that is up to 0.1 eV per atom above the lowest.", "Beside the open 4f shell of trivalent Ce, Eu or Yb, the gap in r²SCAN usually opens at the 4f levels, and was 4 to 8 times too narrow in our tests on five oxides.", "r²SCAN can choose the wrong magnetic order, or give one to a crystal that really has none."], "caution": "The crystal's structure or ground state is in some doubt; see the notes after the results.", "values": {"filled_shells": {"Ce 5d": {"electrons_per_atom": 1.9, "centre_eV": null, "lower_mark_eV": null, "upper_mark_eV": -2.4}, "Ce 4f": {"electrons_per_atom": 1.2, "centre_eV": -0.44, "lower_mark_eV": -2.6, "upper_mark_eV": -0.1}, "H 1s": {"electrons_per_atom": 1.1, "centre_eV": -3.59, "lower_mark_eV": -5.1, "upper_mark_eV": -2.3}, "Se 4p": {"electrons_per_atom": 4.5, "centre_eV": -3.23, "lower_mark_eV": -4.7, "upper_mark_eV": -2.4}}, "shares_within_0.3_eV_of_the_valence_band_top_percent": {"Ce 4f": 96, "Ce 5d": 2, "Se 4p": 1}, "shares_within_0.3_eV_of_the_conduction_band_bottom_percent": {"Ce 4f": 88, "Ce 5d": 9, "Se 4p": 1, "the rest": 2}, "shares_of_the_highest_filled_state_percent": {"Ce 4f": 92, "Se 4p": 5, "Ce 5d": 2, "H 1s": 1}, "shares_of_the_lowest_empty_state_percent": {"Ce 4f": 48, "Ce 5d": 44, "H 1s": 2, "the rest": 6}, "other_spins_edge_below_the_valence_band_top_eV": 1.87, "other_spins_edge_above_the_conduction_band_bottom_eV": 0.24, "top_and_bottom_have_opposite_spins": false}, "structure": {"cell": {"a": 4.06, "c": 8.002}, "sites": [["Ce", "2c", "1/3", "2/3", 0.25], ["H", "2d", "1/3", "2/3", 0.75], ["Se", "2a", 0, 0, 0]], "relaxed_in": "r²SCAN", "starting_structure": "a calculated one from the Materials Project"}, "ground_state": {"method": "r²SCAN", "program": "our DFT code", "energy_above_hull_meV_per_atom": 0, "magnetic_order": "ferromagnetic", "kind_of_order_is_decided_in_this_method": false}, "notes_on_the_results": {"notes": ["Part of Ce 5d lies far down, among the s bands, which pull its lower mark down to −9.1 eV, and can pull its centre too, which comes out at −3.67 eV, so neither is given as a value.", "The remaining notes are on the crystal's structure and ground state.", "The magnetic order is undecided, since the lowest states are too close to rank with confidence.", "The gap depends on the order: in r²SCAN and on the same k-points, another state, with opposed spins and no net moment, has a gap that is 0.22 eV wider.", "A distortion to a lower symmetry strains the crystal by up to 0.4% and shifts atoms by up to 0.02 Å, which is averaged out in the structure that is given."]}, "run_times": {"this_property": ["Our DFT code, r²SCAN single point with density of states (24 atoms, 4×4×4 k-mesh, 392-point k-mesh for the density of states, spin-polarised): 2.4 min on 16 vCPUs (AMD EPYC)."]}}